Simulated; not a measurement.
{"formula": "CsMn2V2O7Cl", "space_group": "Pma2", "property": "phonon spectrum", "method": {"name": "harmonic phonons by finite displacements in r²SCAN+U", "program": "The DFT code for the forces and phonopy 4.13 for the interpolation, with our own scripts for the force constants and sums", "known_error": "In our tests of r²SCAN on magnetic insulators, mostly with a U, the highest optical frequency at Γ, without any longitudinal shift, was typically 1% from the measured one and at worst 35% (17 crystals), and the entropy, which lacks the spins' part, up to 22% too low (4)."}, "notes": ["The force constants are from frozen waves at 8 distinct wavevectors, on a superlattice that is at least 10 Å across.", "Its magnetic state has less symmetry than its space group, as has any distortion that comes with it, which can split modes, and where it makes two kinds of one named point, the softer is listed.", "The LO–TO splitting is from Born charges and ε∞ found by perturbation theory with PBEsol+U, on the crystal as relaxed in PBEsol+U, with a U of 3.9 eV on Mn and 2.4 eV on V, so the longitudinal modes and the highest frequency are less sure than the rest.", "The optical frequencies at Γ are without the shift of the longitudinal modes.", "The sums over the modes are given whether or not the crystal survives to each temperature, and leave out anharmonicity, thermal expansion and the spins' part.", "An instability between the calculated wavevectors could be missed, as could a weak one to a uniform strain.", "The Debye temperature is that of a Debye spectrum with the same mean frequency, and can lie far from the usual one, which rests on the sound waves.", "A negative frequency is an imaginary one.", "Wavevectors q are in the reciprocal axes of the conventional cell.", "The remaining notes are on the crystal's structure and ground state.", "In our tests on oxides of divalent Mn or Ni, the gap in r²SCAN with a U was mostly too narrow, by up to 1.8 eV.", "r²SCAN+U can choose the wrong magnetic order, or give one to a crystal that really has none."], "caution": "Some of these results are doubtful; see the notes after them.", "values": {"has_imaginary_modes": false, "highest_frequency_cm-1": 943, "optical_frequencies_at_gamma_cm-1": [37, 39, 43, 46, 47, 49, 53, 55, 55, 55, 79, 92, 94, 104, 107, 109, 117, 118, 118, 120, 134, 136, 138, 153, 161, 188, 188, 189, 189, 203, 204, 204, 210, 217, 232, 233, 238, 244, 249, 285, 290, 303, 313, 321, 332, 340, 343, 351, 362, 366, 368, 373, 384, 390, 394, 407, 419, 426, 426, 528, 536, 758, 791, 799, 812, 814, 855, 856, 869, 874, 881, 892, 895, 899, 917], "highest_longitudinal_frequency_at_gamma_cm-1": 938, "frequencies_at_zone_boundary_cm-1": {"q = (0, 0, 1/2)": [18, 24, 40, 41, 43, 43, 49, 53, 55, 66, 77, 85, 94, 95, 105, 107, 113, 121, 123, 128, 128, 132, 136, 143, 145, 151, 154, 154, 158, 159, 160, 194, 202, 202, 208, 223, 224, 226, 238, 242, 245, 245, 275, 287, 294, 304, 330, 338, 340, 342, 357, 363, 366, 375, 377, 378, 395, 395, 399, 409, 420, 430, 522, 535, 751, 782, 807, 814, 818, 820, 867, 875, 884, 888, 897, 907, 928, 943], "q = (1/2, 0, 0)": [22, 23, 27, 27, 43, 43, 48, 48, 51, 52, 52, 52, 72, 73, 91, 92, 103, 103, 113, 114, 118, 119, 122, 122, 136, 136, 155, 156, 187, 187, 196, 196, 203, 203, 209, 210, 226, 226, 237, 237, 245, 245, 292, 292, 308, 308, 327, 327, 338, 339, 356, 357, 376, 377, 383, 383, 390, 390, 416, 417, 426, 426, 532, 532, 794, 795, 809, 810, 855, 855, 871, 872, 880, 881, 896, 898, 916, 916], "q = (1/2, 0, 1/2)": [24, 25, 41, 41, 42, 42, 53, 53, 73, 74, 78, 79, 86, 87, 100, 100, 116, 116, 126, 126, 128, 128, 137, 137, 147, 148, 156, 157, 159, 159, 191, 191, 196, 197, 212, 212, 228, 228, 234, 234, 245, 246, 282, 282, 302, 303, 331, 331, 341, 341, 362, 363, 370, 371, 378, 378, 394, 395, 404, 405, 424, 424, 528, 528, 769, 770, 807, 809, 819, 820, 870, 871, 885, 886, 902, 902, 936, 936], "q = (1/2, 1/2, 0)": [39, 39, 43, 43, 51, 51, 68, 69, 75, 75, 82, 82, 88, 88, 93, 94, 101, 101, 114, 114, 118, 118, 153, 154, 155, 155, 165, 165, 171, 171, 182, 182, 195, 196, 206, 207, 217, 218, 235, 236, 251, 252, 280, 280, 315, 315, 332, 333, 342, 342, 354, 355, 368, 368, 380, 380, 387, 387, 404, 405, 427, 427, 529, 529, 767, 768, 810, 811, 830, 830, 875, 875, 886, 886, 897, 898, 916, 917], "q = (0, 1/2, 0)": [40, 40, 40, 42, 48, 51, 58, 67, 72, 79, 82, 85, 87, 91, 92, 94, 99, 105, 105, 116, 122, 138, 146, 154, 154, 156, 165, 168, 168, 168, 179, 182, 190, 195, 199, 217, 221, 223, 231, 238, 239, 254, 278, 295, 311, 318, 332, 334, 336, 343, 348, 360, 365, 368, 377, 383, 389, 392, 394, 409, 424, 430, 522, 536, 747, 782, 810, 819, 822, 832, 874, 880, 883, 885, 898, 903, 904, 924], "q = (0, 1/2, 1/2)": [40, 41, 42, 43, 48, 49, 56, 59, 73, 76, 89, 96, 104, 105, 107, 110, 118, 125, 125, 128, 129, 130, 135, 139, 151, 152, 154, 157, 165, 168, 174, 186, 188, 192, 200, 204, 206, 224, 236, 241, 247, 265, 270, 288, 313, 320, 326, 336, 350, 351, 355, 361, 364, 372, 378, 382, 384, 390, 394, 404, 407, 411, 520, 534, 741, 765, 826, 830, 830, 840, 881, 884, 884, 887, 898, 908, 909, 916], "q = (1/2, 1/2, 1/2)": [41, 41, 42, 42, 48, 48, 59, 59, 80, 81, 93, 93, 105, 106, 112, 112, 113, 113, 123, 123, 129, 129, 135, 135, 151, 151, 154, 155, 166, 167, 189, 189, 192, 193, 205, 205, 213, 213, 232, 232, 247, 247, 290, 290, 314, 314, 334, 335, 349, 350, 356, 356, 371, 372, 376, 377, 389, 389, 399, 400, 409, 409, 527, 527, 753, 754, 826, 827, 837, 837, 881, 881, 886, 887, 902, 902, 914, 914]}, "dispersion_cm-1": {"(ζ, 0, 0)": {"ζ = 0": [0, 0, 0, 37, 39, 43, 46, 47, 49, 55, 55, 55, 59, 79, 92, 94, 104, 107, 109, 117, 118, 119, 120, 134, 137, 138, 153, 161, 188, 188, 189, 189, 203, 204, 204, 210, 217, 232, 233, 238, 244, 263, 287, 290, 303, 313, 321, 332, 340, 343, 352, 362, 366, 373, 384, 387, 390, 393, 413, 419, 426, 426, 528, 536, 791, 799, 806, 812, 854, 856, 869, 874, 880, 881, 895, 899, 907, 917], "ζ = 1/4*": [12, 14, 28, 33, 35, 46, 46, 47, 50, 54, 54, 54, 62, 80, 92, 93, 103, 106, 111, 116, 118, 120, 120, 127, 136, 138, 153, 159, 187, 187, 191, 194, 203, 204, 208, 214, 216, 230, 232, 238, 243, 258, 286, 293, 308, 309, 323, 331, 338, 341, 352, 361, 371, 374, 383, 387, 389, 392, 414, 418, 426, 426, 529, 535, 792, 797, 807, 812, 854, 856, 869, 873, 880, 881, 895, 898, 911, 918], "ζ = 1/2": [22, 23, 27, 27, 43, 43, 48, 48, 51, 52, 52, 52, 72, 73, 91, 92, 103, 103, 113, 114, 118, 119, 122, 122, 136, 136, 155, 156, 187, 187, 196, 196, 203, 203, 209, 210, 226, 226, 237, 237, 245, 245, 292, 292, 308, 308, 327, 327, 338, 339, 356, 357, 376, 377, 383, 383, 390, 390, 416, 417, 426, 426, 532, 532, 794, 795, 809, 810, 855, 855, 871, 872, 880, 881, 896, 898, 916, 916]}, "(0, ζ, 0)": {"ζ = 0": [0, 0, 0, 39, 39, 43, 47, 48, 53, 55, 55, 55, 79, 86, 93, 94, 104, 109, 116, 117, 118, 118, 120, 135, 137, 138, 153, 161, 188, 188, 189, 189, 203, 204, 210, 213, 217, 232, 236, 238, 249, 259, 285, 290, 303, 313, 321, 332, 340, 343, 351, 362, 366, 368, 374, 384, 390, 394, 407, 424, 426, 426, 530, 536, 758, 791, 799, 814, 827, 855, 869, 874, 881, 890, 892, 896, 917, 922], "ζ = 1/4*": [31, 32, 38, 42, 43, 47, 51, 56, 63, 66, 74, 75, 83, 84, 89, 99, 100, 101, 108, 118, 125, 127, 133, 144, 148, 150, 152, 161, 172, 177, 188, 192, 198, 199, 207, 216, 217, 228, 236, 238, 241, 253, 282, 300, 306, 312, 324, 335, 340, 343, 349, 363, 366, 371, 372, 383, 390, 392, 400, 413, 425, 429, 523, 537, 750, 792, 807, 817, 824, 839, 875, 878, 881, 886, 892, 900, 908, 923], "ζ = 1/2": [40, 40, 40, 42, 48, 51, 58, 67, 72, 79, 82, 85, 87, 91, 92, 94, 99, 105, 105, 116, 122, 138, 146, 154, 154, 156, 165, 168, 168, 168, 179, 182, 190, 195, 199, 217, 221, 223, 231, 238, 239, 254, 278, 295, 311, 318, 332, 334, 336, 343, 348, 360, 365, 368, 377, 383, 389, 392, 394, 409, 424, 430, 522, 536, 747, 782, 810, 819, 822, 832, 874, 880, 883, 885, 898, 903, 904, 924]}, "(0, 0, ζ)": {"ζ = 0": [0, 0, 0, 37, 39, 43, 46, 47, 49, 53, 55, 55, 58, 79, 92, 94, 104, 107, 114, 117, 118, 118, 120, 134, 138, 153, 157, 161, 188, 188, 189, 196, 203, 204, 208, 210, 217, 232, 233, 244, 249, 262, 285, 290, 304, 313, 321, 332, 340, 343, 351, 362, 366, 368, 373, 384, 393, 394, 407, 419, 426, 437, 528, 536, 758, 791, 809, 812, 814, 855, 856, 869, 881, 889, 892, 898, 917, 938], "ζ = 1/4*": [-2, 22, 39, 39, 41, 45, 47, 51, 55, 60, 72, 75, 78, 83, 92, 94, 108, 112, 118, 126, 126, 128, 129, 132, 137, 151, 156, 157, 174, 177, 179, 181, 207, 211, 213, 219, 220, 230, 232, 239, 242, 254, 289, 291, 297, 305, 325, 336, 340, 341, 361, 363, 364, 366, 381, 381, 386, 395, 402, 416, 423, 434, 524, 535, 754, 788, 808, 813, 817, 836, 861, 868, 885, 888, 894, 902, 922, 941], "ζ = 1/2": [18, 24, 40, 41, 43, 43, 49, 53, 55, 66, 77, 85, 94, 95, 105, 107, 113, 121, 123, 128, 128, 132, 136, 143, 145, 151, 154, 154, 158, 159, 160, 194, 202, 202, 208, 223, 224, 226, 238, 242, 245, 245, 275, 287, 294, 304, 330, 338, 340, 342, 357, 363, 366, 375, 377, 378, 395, 395, 399, 409, 420, 430, 522, 535, 751, 782, 807, 814, 818, 820, 867, 875, 884, 888, 897, 907, 928, 943]}}, "density_of_states": {"bin_width_cm-1": 50, "percent_of_modes": [8, 12, 13, 10, 10, 4, 7, 11, 5, 0, 3, 0, 0, 0, 0, 2, 5, 7, 4]}, "mean_frequency_cm-1": 331, "mean_frequency_by_element_cm-1": {"Cs": 46, "Mn": 170, "V": 413, "O": 420, "Cl": 144}, "debye_temperature_of_the_mean_frequency_K": 634, "widest_gap_cm-1": 204, "branch_groups": [{"branches": 62, "range_cm-1": [0, 437], "kinetic_energy_percent": {"O": 49, "Mn": 19, "V": 12}}, {"branches": 2, "range_cm-1": [520, 537], "kinetic_energy_percent": {"V": 52, "O": 48}}, {"branches": 14, "range_cm-1": [741, 943], "kinetic_energy_percent": {"O": 76, "V": 24}}], "zero_point_energy_meV_per_atom": 61.5, "vibrational_free_energy_meV_per_atom": {"50 K": 61, "100 K": 57, "200 K": 43, "298 K": 20, "600 K": -88, "1000 K": -285}, "vibrational_entropy_J_per_K_mol_atoms": {"50 K": 3.7, "100 K": 9.3, "200 K": 18.9, "298 K": 26.1, "600 K": 41.1, "1000 K": 53.2}, "isochoric_heat_capacity_J_per_K_mol_atoms": {"50 K": 5.6, "100 K": 10.9, "200 K": 16.6, "298 K": 19.5, "600 K": 23.0, "1000 K": 24.2}, "isochoric_specific_heat_at_298_K_J_per_g_K": 0.516, "mean_on_site_force_constant_N_per_m": {"Cs": 19, "Mn": 125, "V": 786, "O": 238, "Cl": 51}, "rms_displacement_along_one_axis_at_298_K_Å": null, "rms_displacement_along_one_axis_at_0_K_Å": null, "rms_displacement_by_axis_at_298_K_Å": null}, "structure": {"cell": {"a": 14.924, "b": 5.546, "c": 5.311}, "sites": [["Cs", "2c", 0.25, 0.0393, 0], ["Mn", "2a", 0, 0, 0.4132], ["Mn", "2b", 0, 0.5, 0.0308], ["V", "4d", 0.1366, 0.5178, 0.5061], ["O", "2c", 0.25, 0.4246, 0.4539], ["O", "4d", 0.0688, 0.3259, 0.3379], ["O", "4d", 0.1139, 0.5027, 0.815], ["O", "4d", 0.1203, 0.8006, 0.4036], ["Cl", "2a", 0, 0, 0.8958]], "relaxed_in": "r²SCAN+U (U = 1.7 eV on Mn and 1 eV on V)", "starting_structure": "a calculated one from the Materials Project"}, "ground_state": {"method": "r²SCAN+U", "program": "dft", "energy_above_hull_meV_per_atom": 3, "magnetic_order": "antiferromagnetic"}, "notes_on_the_results": {"notes": ["No mode is imaginary at the wavevectors that were calculated. Between them the interpolation dips to 7i cm⁻¹ in a few modes, which is probably its own error. Calculated directly at q = (0, 0, 1/5), where it gave 7i, the lowest mode is 9 cm⁻¹.", "The zone's boundary is listed only where a wave doubles the cell. The softest mode there has 49% of its kinetic energy on Mn, 16% on Cs, 16% on O and 11% on V, and moves the atoms mostly along b. Mn moves furthest.", "The displacements are unsettled and may be far off, and the sums at 50 to 200 K are less sure than the rest, since they rest on the longest waves, which the interpolation makes too soft.", "The forces are those of its calculated antiferromagnetic order at 0 K.", "The dispersion's lines are in the reciprocal axes of the conventional cell, and run from Γ up to the wave that doubles the primitive cell. A point with * is interpolated, which is least sure for the lowest branches, and can make a real mode imaginary. At ζ = 0 the longitudinal modes have their shift for that direction. The moments make some equivalent directions unlike. Each line is only one of those, and its indices don't say which. Here the interpolation may well make the lowest modes too soft."]}, "run_times": {"this_property": ["r²SCAN+U single point, 363 runs (spin-polarised): from 34 s (52 atoms, 32 k-points) to 3.9 min (104 atoms, 16 k-points) on 16 vCPUs, summing to 9.9 h.", "r²SCAN+U single point, 41 runs (260 atoms, 9 k-points, spin-polarised): 4.2 to 11 min each on 32 vCPUs, summing to 3.9 h.", "PBEsol+U single point, 2 runs (52 atoms, spin-polarised): 21 s (16 k-points) and 61 s (48 k-points) on 16 vCPUs (AMD EPYC).", "PBEsol+U relaxation (52 atoms, 16 k-points, spin-polarised, 7 steps): 44 s on 16 vCPUs (AMD EPYC).", "PBEsol+U single point with band energies, 3 runs (52 atoms, 48 k-points, spin-polarised): from 72 s (bands at 10 k-points) to 1.8 min (bands at 26 k-points) on 16 vCPUs (AMD EPYC), summing to 4.8 min.", "PBEsol+U DFPT permittivity and Born charges with their ground state (52 atoms, 18 k-points, further k-points of its own for the field's response, spin-polarised): 5.5 min on 16 vCPUs (AMD EPYC).", "phonopy, phonon spectrum and thermal properties from given force constants (26 atoms): 22 s on 4 vCPUs (Intel Xeon).", "phonopy, phonon density of states from given force constants (26 atoms): 4 s on 4 vCPUs (AMD EPYC).", "phonopy, phonon dispersion from given force constants (26 atoms): 2 s on 4 vCPUs (AMD EPYC).", "Together these used 288 vCPU-hours."]}}